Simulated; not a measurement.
{"series": "A molecule breaks one of a surface atom's bonds (the etchant: CH₃F; the proton's relay: none; the surface: α-quartz SiO₂(0001) with 9.7 F per nm²; the site: 1; the atom's end groups at first: F₂; the kind of bond: one to the solid; the earlier steps' gas: HF)", "what_changes": "the number of earlier steps on that atom", "about": "These values are gathered from the members' own records, and the series may have further members that aren't given here. A pair of members is compared in the methods that have both. The methods disagree on it if two put it in opposite orders, each by more than any stated margin, and it's otherwise too close to tell if one is within that margin. Signs are counted likewise. A percentage is null where the mean size is within the margin. Agreement between methods doesn't show that they're right.", "quantities": [{"quantity": "the adsorption energy, in eV", "methods_and_checks": ["Plane-wave PAW DFT on slabs in VASP 6.6.1, with no zero-point terms. A learned potential proposed the structures, r²SCAN+rVV10 converged them, and any other method is a single point on those. Where 17 saddles from the same search were set against experiments, mostly for small molecules on silicon and metals, r²SCAN+rVV10's energy from the gas was off by 0.38 eV on average (70% of their mean size), and too low in 16. Against seven measured activation energies of eliminations from silanes, halodisilanes and germanes in the gas, r²SCAN+rVV10 with zero-point terms was off by 0.18 eV on average (8%), and missed our mark on the changes between like reactions (0.28 eV off, or about 100% of their mean size). On those molecules ωB97M-V (7%) and CCSD(T) (5%) met our marks. The highest step of one atom's removal didn't predict the measured activation energies of eight whole etches of Si and SiO₂, and missed our mark. Three of those, all by halogens or their atoms, had a stage for which no path to a stable product was found, and the other five were off by 0.8 eV on average (about 80%). These checks, and any counts of repeated searches, are from calculations in our DFT code, another code. The quickest 26 of 28 steps that were searched afresh in both codes had the same sort of outcome, though in one a search found only a part of the path. Their r²SCAN+rVV10 barriers and other energies differed by a mean 0.018 eV (under 2%), and by at most 0.05 eV but for two reaction energies (0.13 and 0.28 eV), whose searches probably found different products. The other 2 weren't compared. RPBE has no dispersion term, so can put a state that dispersion binds, as it does a large adsorbed molecule, far too high. The methods' agreement is therefore also counted without it. A value “on a cluster” is a hybrid's on the slab, corrected to the named method on a cluster that is cut from it, and so isn't independent of that hybrid's."], "members": [{"member": "0, (*O)₂SiF₂, bond to *O (a back bond)", "note": "Its own record lists a doubt.", "r²SCAN+rVV10": -0.25, "CCSD(T) on a cluster": -0.18, "HSE06-D3(BJ)": -0.16, "rev-vdW-DF2": -0.18, "RPBE": 0.14, "ωB97M-V on a cluster": -0.2}, {"member": "1, (*O)SiF₃, bond to *O (a back bond)", "note": "Its own record lists a doubt. Its path starts with one bond already parted, for which no saddle was located.", "r²SCAN+rVV10": -0.29, "CCSD(T) on a cluster": -0.21, "HSE06-D3(BJ)": -0.21, "rev-vdW-DF2": -0.23, "RPBE": 0.04, "ωB97M-V on a cluster": -0.21}], "agreement": {"margin": 0.03, "all methods but CCSD(T) on a cluster and RPBE and ωB97M-V on a cluster": {"on_each_member's_sign": {"agree": 2, "disagree": 0}, "on_each_pair's_order": {"agree": 1, "disagree": 0}}, "all methods": {"on_each_member's_sign": {"agree": 0, "disagree": 2}, "on_each_pair's_order": {"agree": 0, "disagree": 0, "too_close_to_tell": 1}}, "HSE06-D3(BJ) against r²SCAN+rVV10": {"on_each_member's_sign": {"agree": 2, "disagree": 0}, "on_each_pair's_order": {"agree": 1, "disagree": 0}, "mean_difference": 0.085, "mean_absolute_difference_as_percent_of_the_mean_size": 31.5, "mean_absolute_difference_in_changes_between_members_as_percent_of_their_mean_size": 25.0}, "rev-vdW-DF2 against r²SCAN+rVV10": {"on_each_member's_sign": {"agree": 2, "disagree": 0}, "on_each_pair's_order": {"agree": 1, "disagree": 0}, "mean_difference": 0.065, "mean_absolute_difference_as_percent_of_the_mean_size": 24.1, "mean_absolute_difference_in_changes_between_members_as_percent_of_their_mean_size": 25.0}, "CCSD(T) on a cluster against r²SCAN+rVV10": {"on_each_member's_sign": {"agree": 2, "disagree": 0}, "on_each_pair's_order": {"agree": 0, "disagree": 0, "too_close_to_tell": 1}, "mean_difference": 0.075, "mean_absolute_difference_as_percent_of_the_mean_size": 27.8, "mean_absolute_difference_in_changes_between_members_as_percent_of_their_mean_size": 25.0}, "RPBE against r²SCAN+rVV10": {"on_each_member's_sign": {"agree": 0, "disagree": 2}, "on_each_pair's_order": {"agree": 1, "disagree": 0}, "mean_difference": 0.36, "mean_absolute_difference_as_percent_of_the_mean_size": 133.3, "mean_absolute_difference_in_changes_between_members_as_percent_of_their_mean_size": 150.0}, "ωB97M-V on a cluster against r²SCAN+rVV10": {"on_each_member's_sign": {"agree": 2, "disagree": 0}, "on_each_pair's_order": {"agree": 0, "disagree": 0, "too_close_to_tell": 1}, "mean_difference": 0.065, "mean_absolute_difference_as_percent_of_the_mean_size": 24.1, "mean_absolute_difference_in_changes_between_members_as_percent_of_their_mean_size": 75.0}}}, {"quantity": "the reaction energy, in eV", "methods_and_checks": ["Plane-wave PAW DFT on slabs in VASP 6.6.1, with no zero-point terms. A learned potential proposed the structures, r²SCAN+rVV10 converged them, and any other method is a single point on those. Where 17 saddles from the same search were set against experiments, mostly for small molecules on silicon and metals, r²SCAN+rVV10's energy from the gas was off by 0.38 eV on average (70% of their mean size), and too low in 16. Against seven measured activation energies of eliminations from silanes, halodisilanes and germanes in the gas, r²SCAN+rVV10 with zero-point terms was off by 0.18 eV on average (8%), and missed our mark on the changes between like reactions (0.28 eV off, or about 100% of their mean size). On those molecules ωB97M-V (7%) and CCSD(T) (5%) met our marks. The highest step of one atom's removal didn't predict the measured activation energies of eight whole etches of Si and SiO₂, and missed our mark. Three of those, all by halogens or their atoms, had a stage for which no path to a stable product was found, and the other five were off by 0.8 eV on average (about 80%). These checks, and any counts of repeated searches, are from calculations in our DFT code, another code. The quickest 26 of 28 steps that were searched afresh in both codes had the same sort of outcome, though in one a search found only a part of the path. Their r²SCAN+rVV10 barriers and other energies differed by a mean 0.018 eV (under 2%), and by at most 0.05 eV but for two reaction energies (0.13 and 0.28 eV), whose searches probably found different products. The other 2 weren't compared. RPBE has no dispersion term, so can put a state that dispersion binds, as it does a large adsorbed molecule, far too high. The methods' agreement is therefore also counted without it. A value “on a cluster” is a hybrid's on the slab, corrected to the named method on a cluster that is cut from it, and so isn't independent of that hybrid's."], "members": [{"member": "0, (*O)₂SiF₂, bond to *O (a back bond)", "note": "Its own record lists a doubt. It's to the lowest product found, which is at another bond or site than the path. The path's own is +0.36 eV in r²SCAN+rVV10.", "r²SCAN+rVV10": 0.29, "HSE06-D3(BJ)": 0.43, "rev-vdW-DF2": 0.42, "RPBE": 1.08}, {"member": "1, (*O)SiF₃, bond to *O (a back bond)", "note": "Its own record lists a doubt.", "r²SCAN+rVV10": -0.12, "CCSD(T) on a cluster": -0.17, "HSE06-D3(BJ)": -0.13, "rev-vdW-DF2": -0.23, "RPBE": -0.49, "ωB97M-V on a cluster": -0.11}], "agreement": {"margin": 0.03, "all methods but RPBE and CCSD(T) on a cluster and ωB97M-V on a cluster": {"on_each_member's_sign": {"agree": 2, "disagree": 0}, "on_each_pair's_order": {"agree": 1, "disagree": 0}}, "all methods": {"on_each_member's_sign": {"agree": 2, "disagree": 0}, "on_each_pair's_order": {"agree": 1, "disagree": 0}}, "HSE06-D3(BJ) against r²SCAN+rVV10": {"on_each_member's_sign": {"agree": 2, "disagree": 0}, "on_each_pair's_order": {"agree": 1, "disagree": 0}, "mean_difference": 0.065, "mean_absolute_difference_as_percent_of_the_mean_size": 36.6, "mean_absolute_difference_in_changes_between_members_as_percent_of_their_mean_size": 36.6}, "rev-vdW-DF2 against r²SCAN+rVV10": {"on_each_member's_sign": {"agree": 2, "disagree": 0}, "on_each_pair's_order": {"agree": 1, "disagree": 0}, "mean_difference": 0.01, "mean_absolute_difference_as_percent_of_the_mean_size": 58.5, "mean_absolute_difference_in_changes_between_members_as_percent_of_their_mean_size": 58.5}, "RPBE against r²SCAN+rVV10": {"on_each_member's_sign": {"agree": 2, "disagree": 0}, "on_each_pair's_order": {"agree": 1, "disagree": 0}, "mean_difference": 0.21, "mean_absolute_difference_as_percent_of_the_mean_size": 282.9, "mean_absolute_difference_in_changes_between_members_as_percent_of_their_mean_size": 282.9}}}]}